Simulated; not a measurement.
{"material": "amorphous SiO₂/largely crystalline HfO₂ with an oxide layer of 75% B and 25% Ga", "family": "dipole layers between amorphous silica and largely crystalline hafnia", "design": {"dopant": "B", "codopant": "Ga", "share": 25}, "added_cations_1e14_per_cm2": {"B": 5.44, "Ga": 1.81}, "method": "Learned potentials made this structure. NEP89 quenched the two films, and PET-MAD relaxed them, and then, with every mass set to 25 u, melted the middle of the stack at 5000 K, held it at 3200 K for 4.5 ps, cooled it to 1400 K in 9 ps and then to 100 K, and relaxed it. r²SCAN at 500 eV (PAW, Γ point, dipole correction) then relaxed it for up to 12 steps, towards 0.12 eV/Å. Atoms tagged 0 stayed where the potentials put them, and those tagged 2 moved as one body. The undoped stacks' and crystalline oxides' values were calculated beforehand in the DFT code, with the same PAW files. A threshold shift is the vacuum step of a blank, which is the same stack with a layer of HfO₂, less this stack's.", "check_against_measurements": "This method missed its check: for six elements, differences between mean shifts were 0.32 V off, where 0.25 was allowed and predicting no change gives 0.44. That supports a large change's direction, and not its size. The other quantities are unchecked. No measured shift was compared for B. No measured shift was compared for Ga.", "limits": "There is no silicon channel, gate metal or fixed charge, and the layer was put at the interface by hand. The potentials have no explicit long-range electrostatics. PET-MAD's energies favour large dipoles more than r²SCAN's do, so it probably exaggerates differences between layers. The slab's free faces can set its gap. The melt's height is fixed by an assumed volume for each oxide, which the added thickness mostly repeats.", "note": "This is one small glass. Its step scatters from glass to glass by 0.6 to 1.2 V, depending on the layer, so only the mean of many is a prediction. A state's shares are as the DFT code divides it among the atoms, and another division would give other shares.", "zero_of_the_shifts": "The blank only adds HfO₂ to HfO₂, which should shift nothing, yet its vacuum step lies 0.26 ± 0.05 V from that of the stack with no layer, for an unknown cause. So the zero of these shifts is unsure by about that much, and those from the blank were mostly more negative than the measured ones.", "threshold_shift_of_all_cells_V": {"mean": 0.026, "standard_error": 0.08, "cells": 128, "mean_from_the_stack_with_no_layer": 0.29}, "r2SCAN": {"vacuum_step_hafnia_less_silica_eV": -2.01, "slab_gap_eV": 3.974, "highest_filled_state_shares": {"Si": 0.03, "O": 0.96, "Hf": 0.0, "Ga": 0.0, "B": 0.0}, "lowest_empty_state_shares": {"Si": 0.0, "O": 0.39, "Hf": 0.61, "Ga": 0.0, "B": 0.0}, "threshold_shift_V": 1.388, "largest_force_left_eV_per_angstrom": 0.099, "dopants": {"B": {"effective_coordination_number": 2.97, "oxygen_bond_angstrom": 1.37, "share_of_its_oxygens_on_Si": 0.22, "share_of_its_oxygens_on_Hf": 0.72}, "Ga": {"effective_coordination_number": 3.81, "oxygen_bond_angstrom": 1.868, "share_of_its_oxygens_on_Si": 0.38, "share_of_its_oxygens_on_Hf": 0.62}}, "Si_O_Si_bridges": 42, "oxygens_on_one_Si": 12, "O_O_bonds": 0}, "structure_from_the_learned_potentials": {"cell_angstrom": [10.5, 10.5, 29.0], "elements": "Si O O Si Si O O O O Si O O O Si O Si O Si O O O O Si O Si Si Si Si O O Si O O O Si Si Si Si O O O O Si O O O Si O O O O O O O O Si O O O O O O O O O Si O Si O Si O Si O O O Hf O O Hf O Hf Hf Hf O O Hf Hf O Hf O O O Hf O Hf O O O O O Hf Hf O O Hf O Hf O O O O O O Hf Hf O O Hf O O O O O Hf O Hf O O O Hf O Hf O O O Hf Hf O O Hf O O O O O O Ga O B O O B O B O B O B O O O O B Ga", "tags": "01111010111010101101110001110011001101001000010100111111110111100010000121221121212121122221121111212221221111211112212212112222221221121211212111111111111111111111", "positions_angstrom": [[6.169, 8.598, 8.598], [0.466, 10.295, 11.67], [9.951, 3.152, 9.87], [9.982, 9.83, 10.517], [8.754, 4.712, 13.432], [3.147, 6.063, 6.839], [3.128, 5.484, 10.855], [7.966, 6.501, 6.096], [5.67, 7.969, 10.029], [7.897, 7.42, 13.496], [1.718, 4.02, 16.073], [3.481, 0.656, 8.259], [8.508, 6.136, 12.733], [1.668, 5.991, 7.529], [6.825, 8.157, 12.528], [1.436, 3.488, 6.23], [2.985, 7.373, 13.971], [7.178, 7.858, 16.176], [7.749, 8.847, 8.79], [6.209, 9.059, 15.696], [5.166, 1.189, 10.248], [1.82, 7.611, 11.552], [9.06, 3.06, 6.576], [9.16, 4.525, 7.22], [2.323, 1.757, 8.446], [0.08, 3.874, 11.183], [4.269, 4.928, 11.836], [1.788, 6.301, 10.58], [2.502, 4.258, 5.217], [5.231, 5.897, 5.439], [9.111, 8.139, 9.22], [9.495, 3.793, 12.369], [0.892, 1.212, 8.968], [1.892, 6.64, 9.009], [5.548, 7.71, 11.632], [5.749, 0.115, 15.552], [6.396, 6.218, 6.583], [2.802, 8.314, 12.653], [6.425, 4.864, 7.52], [9.197, 1.808, 7.609], [9.527, 4.901, 14.941], [5.918, 7.503, 7.439], [6.14, 3.351, 6.943], [2.119, 2.193, 6.894], [5.834, 2.175, 8.013], [3.068, 2.738, 9.537], [3.899, 4.96, 5.866], [4.26, 8.584, 12.061], [10.445, 3.09, 5.635], [4.702, 3.563, 6.194], [3.468, 4.235, 13.098], [2.152, 9.699, 13.168], [0.456, 5.42, 10.838], [1.381, 3.188, 11.811], [5.295, 6.148, 12.074], [4.193, 2.388, 10.709], [5.023, 3.743, 11.023], [9.124, 0.652, 10.061], [7.493, 2.953, 6.061], [0.09, 10.349, 14.052], [9.13, 8.44, 10.869], [10.416, 9.139, 9.049], [6.397, 7.118, 17.446], [9.209, 6.753, 8.427], [0.376, 6.528, 6.608], [5.028, 0.92, 8.677], [9.099, 8.31, 14.064], [9.854, 1.72, 9.091], [5.696, 10.062, 8.177], [9.309, 6.097, 6.979], [1.32, 4.409, 7.59], [2.559, 2.854, 12.876], [7.243, 10.199, 21.965], [7.156, 9.522, 18.499], [1.989, 2.464, 23.731], [5.493, 3.835, 22.256], [10.461, 6.0, 17.766], [3.273, 6.63, 16.185], [3.745, 6.419, 23.358], [1.844, 8.904, 20.087], [1.993, 3.834, 22.258], [4.756, 5.877, 17.17], [8.992, 9.086, 22.258], [3.648, 8.877, 18.18], [5.495, 5.274, 23.782], [7.203, 2.66, 19.664], [0.338, 7.461, 19.527], [7.241, 7.674, 21.774], [0.245, 6.42, 23.358], [0.24, 7.672, 21.774], [8.992, 7.715, 23.731], [7.148, 0.89, 15.147], [5.171, 10.248, 18.728], [5.494, 0.024, 23.781], [3.479, 7.553, 19.738], [5.697, 1.28, 19.845], [9.02, 8.843, 20.062], [8.98, 3.654, 20.144], [1.99, 7.714, 23.733], [1.918, 6.357, 19.614], [1.992, 9.084, 22.26], [7.244, 6.42, 23.358], [3.737, 7.672, 21.775], [2.01, 2.074, 14.133], [0.243, 1.171, 23.356], [0.243, 10.198, 21.968], [9.159, 10.102, 18.356], [3.358, 0.809, 19.066], [5.333, 0.632, 17.024], [1.992, 3.288, 20.08], [0.239, 2.422, 21.772], [2.111, 1.693, 16.815], [1.8, 9.798, 16.014], [0.085, 2.484, 19.574], [7.251, 7.817, 19.548], [8.993, 0.024, 23.782], [3.736, 2.422, 21.772], [7.829, 3.898, 15.896], [0.244, 4.95, 21.969], [1.993, 0.023, 23.782], [5.529, 3.761, 20.198], [5.49, 2.465, 23.727], [4.434, 0.361, 14.678], [1.983, 10.191, 18.017], [1.996, 5.272, 23.783], [3.743, 1.171, 23.356], [8.99, 2.465, 23.727], [3.743, 4.949, 21.968], [5.49, 7.715, 23.73], [8.993, 3.836, 22.256], [4.678, 6.145, 19.06], [7.244, 1.172, 23.355], [3.742, 10.198, 21.968], [0.451, 0.579, 19.002], [8.637, 1.344, 19.137], [5.492, 9.086, 22.257], [3.861, 2.642, 19.665], [7.238, 2.424, 21.771], [8.913, 2.292, 15.804], [10.321, 8.951, 15.498], [8.994, 5.274, 23.782], [9.151, 0.058, 16.333], [7.244, 4.951, 21.966], [5.436, 8.647, 20.15], [8.671, 8.146, 16.729], [7.16, 6.847, 14.894], [0.487, 5.351, 16.063], [0.329, 8.794, 17.904], [8.396, 1.069, 15.708], [4.34, 3.645, 17.846], [6.684, 2.864, 17.635], [0.841, 10.142, 12.974], [7.41, 4.03, 13.974], [2.461, 7.056, 15.175], [8.832, 6.451, 19.319], [9.166, 5.764, 18.148], [5.747, 4.366, 16.175], [1.428, 2.92, 16.841], [0.407, 3.078, 17.759], [1.064, 7.053, 15.377], [3.516, 1.84, 12.048], [8.308, 5.014, 17.478], [5.538, 3.471, 17.233], [2.679, 0.739, 15.138]]}, "structure_after_r2SCAN": {"cell_angstrom": [10.5, 10.5, 29.0], "elements": "Si O O Si Si O O O O Si O O O Si O Si O Si O O O O Si O Si Si Si Si O O Si O O O Si Si Si Si O O O O Si O O O Si O O O O O O O O Si O O O O O O O O O Si O Si O Si O Si O O O Hf O O Hf O Hf Hf Hf O O Hf Hf O Hf O O O Hf O Hf O O O O O Hf Hf O O Hf O Hf O O O O O O Hf Hf O O Hf O O O O O Hf O Hf O O O Hf O Hf O O O Hf Hf O O Hf O O O O O O Ga O B O O B O B O B O B O O O O B Ga", "tags": "01111010111010101101110001110011001101001000010100111111110111100010000121221121212121122221121111212221221111211112212212112222221221121211212111111111111111111111", "positions_angstrom": [[6.169, 8.598, 8.598], [0.308, 10.368, 11.704], [9.882, 3.15, 9.872], [9.89, 9.836, 10.529], [8.478, 4.794, 13.379], [3.147, 6.063, 6.839], [2.96, 5.533, 10.972], [7.966, 6.501, 6.096], [5.582, 8.024, 10.029], [7.589, 7.502, 13.522], [1.29, 4.147, 16.065], [3.481, 0.656, 8.259], [8.21, 6.241, 12.738], [1.668, 5.991, 7.529], [6.566, 8.287, 12.551], [1.436, 3.488, 6.23], [2.638, 7.345, 13.949], [6.763, 7.955, 16.182], [7.749, 8.847, 8.79], [5.805, 9.149, 15.678], [5.103, 1.226, 10.257], [1.581, 7.672, 11.505], [9.06, 3.06, 6.576], [9.16, 4.525, 7.22], [2.323, 1.757, 8.446], [-0.071, 3.947, 11.169], [4.144, 4.957, 11.884], [1.65, 6.338, 10.569], [2.502, 4.258, 5.217], [5.231, 5.897, 5.439], [9.094, 8.122, 9.241], [9.303, 3.936, 12.329], [0.892, 1.212, 8.968], [1.892, 6.64, 9.009], [5.346, 7.765, 11.617], [5.345, 0.203, 15.548], [6.396, 6.218, 6.583], [2.543, 8.326, 12.645], [6.425, 4.864, 7.52], [9.197, 1.808, 7.609], [9.15, 5.007, 14.929], [5.918, 7.503, 7.439], [6.14, 3.351, 6.943], [2.119, 2.193, 6.894], [5.834, 2.175, 8.013], [3.028, 2.774, 9.517], [3.899, 4.96, 5.866], [4.005, 8.567, 12.042], [10.445, 3.09, 5.635], [4.702, 3.563, 6.194], [3.37, 4.236, 13.147], [1.904, 9.688, 13.238], [0.294, 5.479, 10.762], [1.231, 3.31, 11.837], [5.16, 6.199, 12.082], [4.108, 2.412, 10.716], [4.901, 3.782, 11.062], [9.072, 0.651, 10.015], [7.493, 2.953, 6.061], [-0.177, 10.405, 14.061], [9.047, 8.444, 10.886], [10.402, 9.119, 9.103], [5.951, 7.227, 17.447], [9.209, 6.753, 8.427], [0.376, 6.528, 6.608], [5.028, 0.92, 8.677], [8.765, 8.394, 14.124], [9.854, 1.72, 9.091], [5.696, 10.062, 8.177], [9.309, 6.097, 6.979], [1.32, 4.409, 7.59], [2.41, 2.902, 12.866], [6.734, 10.363, 21.947], [6.668, 9.671, 18.507], [1.48, 2.627, 23.712], [4.984, 3.999, 22.237], [9.991, 6.166, 17.742], [2.851, 6.772, 16.215], [3.236, 6.582, 23.34], [1.346, 9.072, 20.071], [1.484, 3.997, 22.239], [4.314, 5.968, 17.157], [8.483, 9.249, 22.24], [3.169, 9.053, 18.196], [4.987, 5.437, 23.763], [6.71, 2.831, 19.63], [-0.17, 7.622, 19.509], [6.732, 7.837, 21.755], [-0.264, 6.584, 23.34], [-0.269, 7.836, 21.755], [8.484, 7.878, 23.713], [6.725, 1.006, 15.153], [4.691, 10.408, 18.737], [4.986, 0.187, 23.762], [2.983, 7.71, 19.719], [5.195, 1.467, 19.83], [8.534, 8.989, 20.043], [8.479, 3.824, 20.125], [1.481, 7.877, 23.715], [1.408, 6.528, 19.63], [1.483, 9.248, 22.241], [6.736, 6.584, 23.339], [3.229, 7.836, 21.756], [1.777, 2.158, 14.106], [-0.266, 1.334, 23.337], [-0.266, 10.361, 21.949], [8.672, 10.264, 18.342], [2.878, 0.984, 19.073], [4.905, 0.729, 17.014], [1.493, 3.456, 20.07], [-0.27, 2.585, 21.753], [1.647, 1.819, 16.815], [1.423, 9.904, 16.061], [-0.416, 2.651, 19.553], [6.758, 7.965, 19.518], [8.484, 0.187, 23.763], [3.227, 2.585, 21.754], [7.386, 4.045, 15.821], [-0.264, 5.113, 21.95], [1.485, 0.186, 23.764], [5.037, 3.944, 20.172], [4.981, 2.628, 23.708], [4.039, 0.433, 14.67], [1.508, 10.36, 18.05], [1.487, 5.436, 23.764], [3.234, 1.334, 23.338], [8.481, 2.628, 23.709], [3.234, 5.112, 21.949], [4.982, 7.878, 23.711], [8.484, 3.999, 22.237], [4.152, 6.284, 19.031], [6.735, 1.335, 23.336], [3.233, 10.361, 21.95], [-0.051, 0.744, 19.017], [8.133, 1.506, 19.112], [4.983, 9.249, 22.238], [3.365, 2.82, 19.643], [6.73, 2.588, 21.752], [8.46, 2.431, 15.842], [9.951, 9.063, 15.541], [8.485, 5.437, 23.763], [8.732, 0.182, 16.31], [6.735, 5.114, 21.947], [4.94, 8.789, 20.135], [8.227, 8.281, 16.776], [6.809, 6.928, 14.906], [0.065, 5.486, 16.073], [-0.141, 8.965, 17.894], [7.969, 1.197, 15.712], [3.896, 3.772, 17.791], [6.229, 2.996, 17.597], [0.616, 10.172, 13.013], [7.119, 4.093, 13.867], [2.067, 7.139, 15.158], [8.332, 6.602, 19.275], [8.688, 5.92, 18.104], [5.296, 4.472, 16.096], [0.982, 3.047, 16.829], [-0.045, 3.225, 17.743], [0.674, 7.169, 15.358], [3.341, 1.876, 12.018], [7.855, 5.146, 17.427], [5.09, 3.582, 17.161], [2.299, 0.811, 15.156]]}, "run_times": ["melt and quench of 2 cells with the learned potential PET-MAD, 64 runs (164 atoms): 2,203 to 5,410 s each on 4 vCPUs (AMD EPYC, Intel Xeon).", "r²SCAN relaxation, 128 runs (164 atoms): 99 to 746 s each on 16 vCPUs (AMD EPYC, Intel Xeon).", "HSE06 single point, 4 runs (164 atoms): 382 to 985 s each on 16 vCPUs (AMD EPYC, Intel Xeon)."]}